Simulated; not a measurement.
{"formula": "CsFeInF6", "space_group": "C2", "property": "orbital make-up of the electronic states", "method": {"name": "r²SCAN+U (U = 2.5 eV on Fe), with Löwdin's projections of the states", "program": "our DFT code", "known_error": "In our tests on eleven compounds of Cr to Ni, VASP's U, which acts on other orbitals than our DFT code's, gave the d states 1 to 9 points more of the valence edge, in one made the lowest empty state another band's, and moved the d states' centre up by up to 0.4 eV and the anion's p down by up to 0.6 in the five where those were compared, while another choice of orbitals often changes a share by 10 to 60% of itself."}, "notes": ["Our DFT code projects the states on free atoms' orbitals, made orthogonal by Löwdin's method, and our own script averages over energy, so counts and shares are approximate.", "A shell's centre is the mean energy of the middle 80% of its filled states, over all its element's atoms, and its marks are the means around their 10% and 90% points. Its count includes its share of the bonds, so a formally empty shell has one too.", "What a shell has below the lowest energy that is counted, as in the 2s bands of N, O and F, is left out, so its count can be short.", "Energies are from the valence-band top, and states are counted down to −12 eV, or −17 for Cs 5p and In 5s. A shell may have gaps between its marks, so its centre is a mean and needn't be a level. Weight in a distant band can pull a mark far out, and the centre too.", "The U lowers the filled states of the shell that it acts on and raises the empty ones, so these figures depend on its size.", "The shares of the highest filled and the lowest empty state are means over any states that are degenerate with them. Those within 0.3 eV can differ, since a flatter band nearby can outweigh that state.", "The empty d shell of Cs isn't projected on, so the other atoms' shares take in part of that weight.", "These states are calculated without spin–orbit coupling, which would split Cs 5p and In 5p.", "The remaining notes are on the crystal's structure and ground state.", "The crystal's structure is within 0.1 Å of space group P312.", "In our tests on five chlorides and bromides, the gap in r²SCAN with a U was up to 1.5 eV too narrow. We have tested no fluoride, whose gap may be several eV too narrow.", "r²SCAN+U can choose the wrong magnetic order, or give one to a crystal that really has none.", "With a U, an order of the d orbitals can distort a crystal far more than it really does."], "caution": "Some of these results are doubtful; see the notes after them.", "values": {"filled_shells": {"Cs 5p": {"electrons_per_atom": 6.0, "centre_eV": -7.52, "lower_mark_eV": -7.8, "upper_mark_eV": -6.1}, "Fe 3d": {"electrons_per_atom": 6.1, "centre_eV": -3.32, "lower_mark_eV": -6.3, "upper_mark_eV": -0.3}, "In 5s": {"electrons_per_atom": 0.4, "centre_eV": -7.44, "lower_mark_eV": -7.8, "upper_mark_eV": -6.7}, "In 5p": {"electrons_per_atom": 0.5, "centre_eV": -5.95, "lower_mark_eV": -6.8, "upper_mark_eV": -4.7}, "F 2p": {"electrons_per_atom": 5.7, "centre_eV": -4.96, "lower_mark_eV": -6.6, "upper_mark_eV": -3.9}}, "shares_within_0.3_eV_of_the_valence_band_top_percent": {"Fe 3d": 94, "F 2p": 6}, "shares_within_0.3_eV_of_the_conduction_band_bottom_percent": {"In 5s": 26, "F 2p": 10, "Fe 3d": 1, "In 5p": 1, "the rest": 62}, "shares_of_the_highest_filled_state_percent": {"Fe 3d": 93, "F 2p": 6}, "shares_of_the_lowest_empty_state_percent": {"In 5s": 23, "F 2p": 9, "the rest": 68}, "other_spins_edge_below_the_valence_band_top_eV": 1.95, "other_spins_edge_above_the_conduction_band_bottom_eV": 0.12, "top_and_bottom_have_opposite_spins": true}, "structure": {"cell": {"a": 5.612, "b": 9.834, "c": 6.42, "beta": 90.04}, "sites": [["Cs", "2a", 0, 0, 0], ["Fe", "2b", 0, 0.3337, 0.5], ["In", "2b", 0, 0.6665, 0.5], ["F", "4c", 0.1105, 0.4989, 0.3238], ["F", "4c", 0.1872, 0.1909, 0.327], ["F", "4c", 0.19, 0.8031, 0.3175]], "relaxed_in": "r²SCAN+U (U = 2.5 eV on Fe)", "starting_structure": "a calculated one from the Alexandria database"}, "ground_state": {"method": "r²SCAN+U", "program": "our DFT code", "energy_above_hull_meV_per_atom": 28, "magnetic_order": "ferromagnetic", "kind_of_order_is_decided_in_this_method": false}, "notes_on_the_results": {"notes": ["The highest energy at which Cs 5p holds most of the states is −7.46 eV, with no empty range between that and the next filled states.", "The rest of the states lies in shells that aren't named, such as most elements' outer s, or in no orbital, as between the atoms. At the conduction-band bottom it is so large that the named shells are a poor description. Most metals' empty p shells aren't projected on, so their neighbours' counts and shares take in part of that weight.", "The remaining notes are on the crystal's structure and ground state.", "The crystal's relaxation began in space group P312 with 9 atoms in the primitive cell, and didn't keep that symmetry.", "The magnetic order is undecided, since the lowest states are too close to rank with confidence.", "The gap depends on the order: in r²SCAN+U and on the same k-points, another state, with opposed spins and no net moment, has a gap that is 0.07 eV wider.", "The electrons with a U may settle in several states, and this is the lowest that a search found in this cell."]}, "run_times": {"this_property": ["Our DFT code, r²SCAN+U single point with density of states (9 atoms, 100 k-points, 1,296-point k-mesh for the density of states, spin-polarised): 92 s on 16 vCPUs (Intel Xeon)."]}}